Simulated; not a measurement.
{"formula": "NiRh2Ir", "space_group": "C2/m", "property": "magnetic ground state among collinear orders", "method": {"name": "r²SCAN", "program": "dft", "known_error": "On metals of V to Ni other than oxides and halides in our tests, it told rightly whether a magnet has a net moment or is an antiferromagnet in 82 of 96, made strong magnets' net moments 14% too large on average, and gave moments to 13 of 22 that have no magnetic order. Its competing phases and elements may have used any of our builds. Put on one zero, their energies agreed within 0.13 meV per atom in nine of ten, but about one magnetic run in fifty ended in another state."}, "notes": ["The moments are spins alone, and a site's is that within a sphere whose radius is about 0.4 of its atom's shortest bond.", "The values with spin–orbit coupling rest on a further run, with no atom moved and the spins started along c. All the others leave it out.", "Plain r²SCAN's moments in the antiferromagnetic metals that we tested were about right where the measured ones are large, but 1 to 2 μB too high where those are about 2 μB or less. Plain r²SCAN also gives moments, small or large, to many metals that have no magnetic order."], "caution": "Some of these results are doubtful; see the notes after them.", "values": {"magnetic_order": "antiferromagnetic", "kind_of_order_is_decided_in_this_method": true, "net_moment_μB_per_formula_unit": 0.0, "site_moments_μB": {"Ni": [0.65, -0.65], "Rh": [0.03, -0.03]}, "with_spin_orbit": {"sizes_of_spin_moments_μB": {"Ni": 0.6}}, "without_it_on_the_same_k_points": {"sizes_of_spin_moments_μB": {"Ni": 0.65}}, "list_of_orders": [{"order": "the ground state's order (spins opposed in all of the Ni–Ni pairs at 2.68 Å, none at 4.54 Å and half at 4.59 Å)", "energy_meV_per_magnetic_atom": -12.3}, {"order": "spins opposed in none of the Ni–Ni pairs at 2.68 Å, all at 4.54 Å and all at 4.59 Å", "energy_meV_per_magnetic_atom": -10.0}, {"order": "spins opposed in none of the Ni–Ni pairs at 2.68 Å, all at 4.54 Å and none at 4.59 Å", "energy_meV_per_magnetic_atom": -9.8}, {"order": "spins opposed in half of the Ni–Ni pairs at 2.68 Å, none at 4.54 Å and 1/4 at 4.59 Å (0.5 μB on Ni)", "energy_meV_per_magnetic_atom": -0.3}, {"order": "parallel spins", "energy_meV_per_magnetic_atom": 0}]}, "structure": {"cell": {"a": 8.788, "b": 2.682, "c": 4.537, "beta": 100.33}, "sites": [["Ni", "2a", 0, 0, 0], ["Rh", "4i", 0.2504, 0, 0.7522], ["Ir", "2d", 0, 0.5, 0.5]], "relaxed_in": "r²SCAN", "starting_structure": "a calculated one from the Alexandria database"}, "ground_state": {"method": "r²SCAN", "program": "dft", "energy_above_hull_meV_per_atom": 30}, "notes_on_the_results": {"notes": ["By their coarse meshes of k-points, the list's energies can be several meV off.", "Spins are opposed in all of the Ni–Ni pairs at 2.68 Å. The spins form alternating (110) layers, 2.6 Å apart.", "This is the lowest state found from ten collinear starts. The list's distances and energies, per Ni, are from rougher runs with fewer k-points, on the structure relaxed from parallel spins. With the two compared states relaxed and with the full k-points, this state lies 10.3 meV per Ni below parallel spins. The list leaves out further states, from +1.0 up."]}}